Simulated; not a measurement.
{"subject": "A step of wet etching: the Zr–O bond of Zr(OH)F₂–OZr(OH)₃, attacked in water by H₃PO₄, with 3 further water molecules", "context": "The cluster is a free molecule that stands for one site of ZrO₂, with no lattice to hold it. A metal starts with at most four neighbours here, fewer than it has in many solids, and so may react far more easily than its film. Its levels include its uptake of water, which is taken to be fast, so they aren't like for like with a nonmetal's. It can take up only the case's own few waters, which it shares with any second metal, so it may still have too few. The etchant is met in hot phosphoric acid. Clusters and etchants are crossed systematically, so this needn't be a workable etch, and one step's rate isn't a film's etch rate.", "cluster_smiles": "[OH][Zr]([OH])([OH])[O:2][Zr:1]([OH])([F])[F]", "etchant_smiles": "[OH:3]P(O)(O)=O", "numbered_atoms": "1 is the centre, 2 leaves it, and 3 or an atom like it attacks. Protons on N, O, S and halogens are free to move, so the names are of the starting forms.", "total_charge": 0, "method": {"search": "A learned potential (OrbMol-v2), with a correction for the solvent that we fitted to DFT, searched at random for the complexes, intermediates and saddles, with protons passing directly or by way of the other molecules. It kept only paths on which the named etchant breaks the named bond, though a water may bind the centre too, and which leave the cluster's other bonds whole. So an attack by another of the molecules, on another bond or on a capping group may be faster. It also left out structures with a further bridge to a metal, which can be much lower. Most of that search ran on a quicker network that we taught to copy the potential, which then refined the lowest. A second search tried more of the waters on each metal, and other ways of sharing them and their protons, at the minima and saddles of the likelier paths, and a third did so again at those that then seemed to decide the barrier. DFT converged those that seemed clearly lower, and ωB97M-V chose among them. B3LYP-D4 binds each of a metal's ligands about 10 kJ/mol more weakly than ωB97M-V. That, and its liking for H₃O⁺, were then allowed for in choosing those forms, the paths and the side wells. All structures are closed shells, so no path by way of radicals, or of the solid's own electrons and holes, was searched.", "structures_and_vibrations": "B3LYP-D4 in PySCF, in a C-PCM continuum of water with SMD's radii (but at least 2 Å for metals), then converged the lowest candidates, followed each saddle downhill to both its ends by relaxations in short steps, and gave the vibrations, by differences of its forces. Its basis is def2-SVP on H to F, and def2-TZVP on heavier atoms without the main groups' f functions, with diffuse functions on N, chalcogens and halogens. Every structure, vibration and energy here is from DFT or beyond. ", "energies": "Final energies are single points by PySCF, in the def2-TZVPD basis with density fitting, in SMD's continuum of water at 25 °C, with SMD18's radii for Br and I and at least 2 Å for each metal. Elements past Kr have def2's scalar-relativistic core potentials, and there is no other relativity, no spin–orbit coupling and no counterpoise correction. The second continuum is C-PCM, with 1.2 times the van der Waals radii (1.32 Å for H, and at least 2.4 Å for metals) and no surface tensions. The values in a vacuum are on the same structures. There most ions with two or more negative charges don't bind their last electrons, which only the basis holds in. CCSD(T) is a composite estimate of its basis limit in a vacuum, with ωB97M-V's solvation energy added: Hartree–Fock in quadruple zeta, MP2's correlation extrapolated from triple and quadruple zeta (both by PySCF), and Psi4's DLPNO-CCSD(T) less its local MP2 in triple zeta, with its normal cut-offs, but for a tight one on pairs and looser ones on triples. The bases are jun-cc-pV(n+d)Z for H, B to F and Al to Cl, cc-pwCVnZ for the d block, and aug-cc-pwCVnZ less its highest diffuse shell for the heavier p block, with core potentials from Cu on. The d block's outer cores and the heavier p block's d shells are correlated, and other cores are frozen. On 14 small reactions of ours, the local approximation was 0.014 eV (0.6% of their mean size) from canonical CCSD(T) on average, and at most 0.04 eV (3%), and bound every complex a little too weakly.", "charges_and_bond_orders": "Charges, Wiberg's bond orders (both in intrinsic atomic orbitals) and frontier levels are ωB97M-V's in SMD. Atoms are numbered by their lines in that point's own structure, and angles are in degrees.", "free_energies": "A free energy adds to each method's energy the zero-point and thermal terms of a rigid rotor and harmonic oscillator, with Grimme's free-rotor entropy for soft modes, at 1 mol/L. Each state is the lowest arrangement that was found for it, with no symmetry number or entropy of conformers, so values are for one bond. Changes of conformer and of hydrogen bonds, the moves of protons away from an intermediate's centre or within the reactants' and products' complexes, and a metal's uptake of water are all taken to be fast.", "barriers_and_rates": "The barrier is the largest rise in free energy along the path, from the separate reactants, their complex, or any intermediate that is reached before that rise's top. B3LYP-D4, with estimated thermal terms, judges which minima off the path are so reached. But where such a minimum seemed deep enough to raise the barrier, and its way in lay within about 30 kJ/mol of that top, ωB97M-V at 25 °C settles it for all methods. Every method's barrier is along the path that is lowest by ωB97M-V, which needn't be its own lowest. Rates are Eyring's, with no tunnelling or recrossing. The continuum is that of pure water at 25 °C at every temperature, which is a rough stand-in for a hot or concentrated bath, and its own entropy is counted in the energy. Bringing molecules together costs a gas's entropy here, so a barrier from the separate reactants probably grows too fast with temperature, by roughly 15 kJ/mol in 100 K, and these rates give no reliable activation energy."}, "known_errors": "These calculations missed their check against measurements, in every method. On 31 measured rates of molecules in water, ωB97M-V's barriers are 13 kJ/mol (17%) off on average, which is over a hundredfold in rate. It orders 49 of 53 clearly different pairs of molecules' rates rightly, but its differences are about as far off as the measured ones are large. Against 19 etch rates of Si, Ge and their compounds, each taken as one site's barrier, it's 27 kJ/mol (30%) off, and orders only 16 of 21 clear pairs rightly, so it doesn't predict selectivities. Its 22 activation energies are 30 kJ/mol (51%) too low on average. No molecule tested an oxidation, fluoride's attack on Si, or any bond of Si or Ge but Si–O, and nothing tested HfO₂, ZrO₂, a low-k film or any III–V compound but AlN. For metals, ωB97M-V's barriers are 15 kJ/mol (29%) too low on average for eight exchanges on dissolved Al and Ga. Against nine etch rates of metals' oxides they are 44 (54%) too low, and order only 8 of 14 clear pairs rightly. In our own tests, three new searches in place of the one, with an earlier and less thorough way of following them up, moved 102 barriers by 4 kJ/mol (6%) on average, 13 of them by over 10, and by at most 26. Converging and vibrating the structures again in a triple-zeta basis on every atom moved 21 smaller cases' barriers by 1.2 kJ/mol (1.4%) on average, and by at most 4. The forces leave out the grid's response. Adding it, on a finer grid, moved 34 structures' free energies by 0.3 kJ/mol on average (0.4% of a typical barrier), and by at most 3.", "separate_reactants": {"about": "The zero of every level is the cluster alone at 1 mol/L, and the etchant together with its waters at 1 mol/L, each in the continuum. Its metal has taken up no more water there, so the other levels include any that it then binds.", "cluster": {"centre": "Zr6", "centre's_charge": 1.95, "centre's_neighbours": [{"atoms": "Zr6–O5", "group": "O(Zr), which leaves", "length_ang": 1.943, "bond_order": 0.98, "charge": -0.83, "hydrogen_bonds_accepted": 0}, {"atoms": "Zr6–O7", "group": "OH", "length_ang": 1.963, "bond_order": 0.93, "charge": -0.86, "hydrogen_bonds_accepted": 0, "angle_from_the_leaving_atom": 101}, {"atoms": "Zr6–F8", "group": "F", "length_ang": 1.972, "bond_order": 0.7, "charge": -0.57, "hydrogen_bonds_accepted": 0, "angle_from_the_leaving_atom": 111}, {"atoms": "Zr6–F9", "group": "F", "length_ang": 1.972, "bond_order": 0.7, "charge": -0.57, "hydrogen_bonds_accepted": 0, "angle_from_the_leaving_atom": 111}], "highest_filled_eV": -11.079, "lowest_empty_eV": 0.494}, "etchant_with_its_waters": {"molecules": "H₃PO₄ + 3 H₂O", "highest_filled_eV": -11.023, "imaginary_modes_counted_as_real_per_cm": ["14i"]}}, "mechanism": "binding first: the metal takes a new group, beside its waters or in place of one, and the bond breaks afterwards", "lowest_path_found": [{"point": "the reactants' complex", "molecules": "Zr₂H₁₁O₈F₂⁺ + H₂PO₄⁻", "free_energy_at_25_C_kJ_per_mol": {"ωB97M-V": -104.0, "PBE0-D3(BJ)": -89.5, "r²SCAN-D4": -103.1, "LC-ωPBE-D3(BJ)": -104.6, "ωB97M-V in C-PCM": -144.6}, "energy_without_thermal_terms_by_ωB97M-V_kJ_per_mol": -176.5, "centre": "Zr6", "centre's_charge": 1.89, "centre's_neighbours": [{"atoms": "Zr6–O5", "group": "O(Zr), which leaves", "length_ang": 1.938, "bond_order": 0.97, "charge": -0.81, "hydrogen_bonds_accepted": 0}, {"atoms": "Zr6–F8", "group": "F", "length_ang": 1.987, "bond_order": 0.69, "charge": -0.58, "hydrogen_bonds_accepted": 0, "angle_from_the_leaving_atom": 100}, {"atoms": "Zr6–F9", "group": "F", "length_ang": 1.986, "bond_order": 0.68, "charge": -0.58, "hydrogen_bonds_accepted": 0, "angle_from_the_leaving_atom": 117}, {"atoms": "Zr6–O15", "group": "OH₂", "length_ang": 2.261, "bond_order": 0.35, "charge": -0.73, "hydrogen_bonds_accepted": 0, "angle_from_the_leaving_atom": 88}, {"atoms": "Zr6–O16", "group": "OH", "length_ang": 2.047, "bond_order": 0.69, "charge": -0.84, "hydrogen_bonds_accepted": 1, "angle_from_the_leaving_atom": 115}], "imaginary_modes_counted_as_real_per_cm": ["26i"]}, {"point": "saddle 1", "what": "Between the two ends of its descents, Zr6–O10 forms.", "unstable_mode_per_cm": "57i", "that_mode_mostly_changes": ["Zr6–O10"], "free_energy_at_25_C_kJ_per_mol": {"ωB97M-V": -97.4, "PBE0-D3(BJ)": -79.9, "r²SCAN-D4": -96.5, "LC-ωPBE-D3(BJ)": -95.9, "ωB97M-V in C-PCM": -134.6}, "energy_without_thermal_terms_by_ωB97M-V_kJ_per_mol": -172.1, "centre": "Zr6", "centre's_charge": 1.86, "centre's_neighbours": [{"atoms": "Zr6–O5", "group": "O(Zr), which leaves", "length_ang": 1.954, "bond_order": 0.93, "charge": -0.81, "hydrogen_bonds_accepted": 0}, {"atoms": "Zr6–O7", "group": "OH", "length_ang": 2.037, "bond_order": 0.74, "charge": -0.82, "hydrogen_bonds_accepted": 1, "angle_from_the_leaving_atom": 99}, {"atoms": "Zr6–F8", "group": "F", "length_ang": 1.976, "bond_order": 0.7, "charge": -0.57, "hydrogen_bonds_accepted": 0, "angle_from_the_leaving_atom": 114}, {"atoms": "Zr6–F9", "group": "F", "length_ang": 1.98, "bond_order": 0.67, "charge": -0.59, "hydrogen_bonds_accepted": 0, "angle_from_the_leaving_atom": 124}, {"atoms": "Zr6–O10", "group": "O(P)", "length_ang": 3.248, "bond_order": 0.05, "charge": -1.04, "hydrogen_bonds_accepted": 1, "angle_from_the_leaving_atom": 70}, {"atoms": "Zr6–O15", "group": "OH₂", "length_ang": 2.308, "bond_order": 0.32, "charge": -0.73, "hydrogen_bonds_accepted": 0, "angle_from_the_leaving_atom": 86}]}, {"point": "intermediate 1", "what": "an intermediate with the bond whole, and a new group other than water on the metal", "molecules": "Zr₂H₁₃PO₁₂F₂", "free_energy_at_25_C_kJ_per_mol": {"ωB97M-V": -149.3, "PBE0-D3(BJ)": -123.0, "r²SCAN-D4": -141.4, "LC-ωPBE-D3(BJ)": -146.2, "ωB97M-V in C-PCM": -196.6}, "energy_without_thermal_terms_by_ωB97M-V_kJ_per_mol": -226.9, "centre": "Zr6", "centre's_charge": 1.8, "centre's_neighbours": [{"atoms": "Zr6–O5", "group": "O(Zr), which leaves", "length_ang": 1.951, "bond_order": 0.96, "charge": -0.79, "hydrogen_bonds_accepted": 0}, {"atoms": "Zr6–O7", "group": "OH₂", "length_ang": 2.365, "bond_order": 0.26, "charge": -0.71, "hydrogen_bonds_accepted": 0, "angle_from_the_leaving_atom": 173}, {"atoms": "Zr6–F8", "group": "F", "length_ang": 1.984, "bond_order": 0.7, "charge": -0.57, "hydrogen_bonds_accepted": 0, "angle_from_the_leaving_atom": 100}, {"atoms": "Zr6–F9", "group": "F", "length_ang": 1.996, "bond_order": 0.66, "charge": -0.59, "hydrogen_bonds_accepted": 0, "angle_from_the_leaving_atom": 100}, {"atoms": "Zr6–O14", "group": "O(P)", "length_ang": 2.093, "bond_order": 0.58, "charge": -0.97, "hydrogen_bonds_accepted": 0, "angle_from_the_leaving_atom": 96}, {"atoms": "Zr6–O15", "group": "OH₂", "length_ang": 2.304, "bond_order": 0.31, "charge": -0.73, "hydrogen_bonds_accepted": 0, "angle_from_the_leaving_atom": 91}]}, {"point": "saddle 2", "what": "Between the two ends of its descents, H24 moves from O13 to O5.", "unstable_mode_per_cm": "928i", "that_mode_mostly_changes": ["O5–H24", "O13–H24"], "free_energy_at_25_C_kJ_per_mol": {"ωB97M-V": -122.2, "PBE0-D3(BJ)": -98.6, "r²SCAN-D4": -119.3, "LC-ωPBE-D3(BJ)": -122.4, "ωB97M-V in C-PCM": -158.3}, "energy_without_thermal_terms_by_ωB97M-V_kJ_per_mol": -201.6, "centre": "Zr6", "centre's_charge": 1.85, "centre's_neighbours": [{"atoms": "Zr6–O5", "group": "O(Zr), which leaves", "length_ang": 2.068, "bond_order": 0.66, "charge": -0.87, "hydrogen_bonds_accepted": 1}, {"atoms": "Zr6–O3", "group": "OH₂", "length_ang": 2.287, "bond_order": 0.33, "charge": -0.72, "hydrogen_bonds_accepted": 0, "angle_from_the_leaving_atom": 90}, {"atoms": "Zr6–F8", "group": "F", "length_ang": 2.004, "bond_order": 0.66, "charge": -0.59, "hydrogen_bonds_accepted": 0, "angle_from_the_leaving_atom": 167}, {"atoms": "Zr6–F9", "group": "F", "length_ang": 1.976, "bond_order": 0.72, "charge": -0.56, "hydrogen_bonds_accepted": 0, "angle_from_the_leaving_atom": 96}, {"atoms": "Zr6–O10", "group": "O(P)", "length_ang": 2.068, "bond_order": 0.65, "charge": -0.94, "hydrogen_bonds_accepted": 0, "angle_from_the_leaving_atom": 86}, {"atoms": "Zr6–O15", "group": "OH₂", "length_ang": 2.234, "bond_order": 0.38, "charge": -0.72, "hydrogen_bonds_accepted": 0, "angle_from_the_leaving_atom": 83}], "other_changing_bonds": [{"atoms": "O5–H24", "length_ang": 1.266, "bond_order": 0.36}, {"atoms": "O13–H24", "length_ang": 1.173, "bond_order": 0.46}]}, {"point": "intermediate 2", "what": "an intermediate with the bond whole, and a new group other than water on the metal", "molecules": "Zr₂H₁₃PO₁₂F₂", "free_energy_at_25_C_kJ_per_mol": {"ωB97M-V": -142.6, "PBE0-D3(BJ)": -111.9, "r²SCAN-D4": -131.4, "LC-ωPBE-D3(BJ)": -140.2, "ωB97M-V in C-PCM": -180.3}, "energy_without_thermal_terms_by_ωB97M-V_kJ_per_mol": -221.9, "centre": "Zr6", "centre's_charge": 1.83, "centre's_neighbours": [{"atoms": "Zr6–O5", "group": "OH(Zr), which leaves", "length_ang": 2.225, "bond_order": 0.4, "charge": -0.8, "hydrogen_bonds_accepted": 0}, {"atoms": "Zr6–O7", "group": "OH", "length_ang": 2.017, "bond_order": 0.79, "charge": -0.83, "hydrogen_bonds_accepted": 1, "angle_from_the_leaving_atom": 87}, {"atoms": "Zr6–F8", "group": "F", "length_ang": 1.991, "bond_order": 0.68, "charge": -0.58, "hydrogen_bonds_accepted": 0, "angle_from_the_leaving_atom": 173}, {"atoms": "Zr6–F9", "group": "F", "length_ang": 1.995, "bond_order": 0.67, "charge": -0.59, "hydrogen_bonds_accepted": 0, "angle_from_the_leaving_atom": 86}, {"atoms": "Zr6–O10", "group": "O(P)", "length_ang": 2.079, "bond_order": 0.61, "charge": -0.97, "hydrogen_bonds_accepted": 0, "angle_from_the_leaving_atom": 90}, {"atoms": "Zr6–O15", "group": "OH₂", "length_ang": 2.309, "bond_order": 0.32, "charge": -0.72, "hydrogen_bonds_accepted": 0, "angle_from_the_leaving_atom": 80}]}, {"point": "saddle 3", "what": "Between the two ends of its descents, Zr6–O10 forms.", "unstable_mode_per_cm": "105i", "that_mode_mostly_changes": ["Zr6–O10"], "free_energy_at_25_C_kJ_per_mol": {"ωB97M-V": -106.6, "PBE0-D3(BJ)": -86.6, "r²SCAN-D4": -104.0, "LC-ωPBE-D3(BJ)": -108.2, "ωB97M-V in C-PCM": -139.6}, "energy_without_thermal_terms_by_ωB97M-V_kJ_per_mol": -191.0, "centre": "Zr6", "centre's_charge": 1.89, "centre's_neighbours": [{"atoms": "Zr6–O5", "group": "OH(Zr), which leaves", "length_ang": 2.134, "bond_order": 0.51, "charge": -0.82, "hydrogen_bonds_accepted": 0}, {"atoms": "Zr6–O7", "group": "OH", "length_ang": 2.036, "bond_order": 0.73, "charge": -0.82, "hydrogen_bonds_accepted": 1, "angle_from_the_leaving_atom": 85}, {"atoms": "Zr6–F8", "group": "F", "length_ang": 1.95, "bond_order": 0.77, "charge": -0.54, "hydrogen_bonds_accepted": 0, "angle_from_the_leaving_atom": 101}, {"atoms": "Zr6–F9", "group": "F", "length_ang": 1.99, "bond_order": 0.68, "charge": -0.58, "hydrogen_bonds_accepted": 0, "angle_from_the_leaving_atom": 156}, {"atoms": "Zr6–O10", "group": "O(P)", "length_ang": 3.046, "bond_order": 0.07, "charge": -1.05, "hydrogen_bonds_accepted": 1, "angle_from_the_leaving_atom": 78}, {"atoms": "Zr6–O14", "group": "O(P)", "length_ang": 2.092, "bond_order": 0.59, "charge": -0.97, "hydrogen_bonds_accepted": 0, "angle_from_the_leaving_atom": 84}]}, {"point": "intermediate 3", "what": "an intermediate with the bond whole, and a new group other than water on the metal", "molecules": "Zr₂H₁₁PO₁₁F₂ + H₂O", "free_energy_at_25_C_kJ_per_mol": {"ωB97M-V": -145.2, "PBE0-D3(BJ)": -120.5, "r²SCAN-D4": -136.7, "LC-ωPBE-D3(BJ)": -144.8, "ωB97M-V in C-PCM": -185.9}, "energy_without_thermal_terms_by_ωB97M-V_kJ_per_mol": -227.3, "centre": "Zr6", "centre's_charge": 1.83, "centre's_neighbours": [{"atoms": "Zr6–O5", "group": "OH(Zr), which leaves", "length_ang": 2.158, "bond_order": 0.48, "charge": -0.82, "hydrogen_bonds_accepted": 0}, {"atoms": "Zr6–O7", "group": "OH", "length_ang": 2.034, "bond_order": 0.74, "charge": -0.82, "hydrogen_bonds_accepted": 1, "angle_from_the_leaving_atom": 85}, {"atoms": "Zr6–F8", "group": "F", "length_ang": 1.979, "bond_order": 0.71, "charge": -0.56, "hydrogen_bonds_accepted": 0, "angle_from_the_leaving_atom": 91}, {"atoms": "Zr6–F9", "group": "F", "length_ang": 2.02, "bond_order": 0.62, "charge": -0.57, "hydrogen_bonds_accepted": 1, "angle_from_the_leaving_atom": 176}, {"atoms": "Zr6–O10", "group": "O(P)", "length_ang": 2.234, "bond_order": 0.4, "charge": -0.99, "hydrogen_bonds_accepted": 1, "angle_from_the_leaving_atom": 87}, {"atoms": "Zr6–O14", "group": "O(P)", "length_ang": 2.192, "bond_order": 0.47, "charge": -1.01, "hydrogen_bonds_accepted": 0, "angle_from_the_leaving_atom": 85}], "imaginary_modes_counted_as_real_per_cm": ["54i"]}, {"point": "saddle 4", "what": "Between the two ends of its descents, Zr6–O5 breaks.", "unstable_mode_per_cm": "95i", "that_mode_mostly_changes": ["O5–Zr6"], "free_energy_at_25_C_kJ_per_mol": {"ωB97M-V": -100.5, "PBE0-D3(BJ)": -70.4, "r²SCAN-D4": -91.0, "LC-ωPBE-D3(BJ)": -97.1, "ωB97M-V in C-PCM": -142.9}, "energy_without_thermal_terms_by_ωB97M-V_kJ_per_mol": -178.1, "centre": "Zr6", "centre's_charge": 1.83, "centre's_neighbours": [{"atoms": "Zr6–O5", "group": "OH(Zr), which leaves", "length_ang": 2.963, "bond_order": 0.1, "charge": -0.81, "hydrogen_bonds_accepted": 1}, {"atoms": "Zr6–O7", "group": "OH", "length_ang": 2.04, "bond_order": 0.71, "charge": -0.83, "hydrogen_bonds_accepted": 1, "angle_from_the_leaving_atom": 86}, {"atoms": "Zr6–F8", "group": "F", "length_ang": 1.984, "bond_order": 0.69, "charge": -0.56, "hydrogen_bonds_accepted": 0, "angle_from_the_leaving_atom": 63}, {"atoms": "Zr6–F9", "group": "F", "length_ang": 1.983, "bond_order": 0.7, "charge": -0.57, "hydrogen_bonds_accepted": 0, "angle_from_the_leaving_atom": 146}, {"atoms": "Zr6–O10", "group": "O(P)", "length_ang": 2.136, "bond_order": 0.55, "charge": -0.99, "hydrogen_bonds_accepted": 0, "angle_from_the_leaving_atom": 76}, {"atoms": "Zr6–O14", "group": "O(P)", "length_ang": 2.261, "bond_order": 0.37, "charge": -0.99, "hydrogen_bonds_accepted": 1, "angle_from_the_leaving_atom": 67}, {"atoms": "Zr6–O15", "group": "OH₂", "length_ang": 2.324, "bond_order": 0.3, "charge": -0.7, "hydrogen_bonds_accepted": 0, "angle_from_the_leaving_atom": 140}]}, {"point": "the products' complex", "molecules": "ZrH₄PO₆F₂⁻ + ZrH₉O₆⁺", "free_energy_at_25_C_kJ_per_mol": {"ωB97M-V": -114.1, "PBE0-D3(BJ)": -90.3, "r²SCAN-D4": -109.4, "LC-ωPBE-D3(BJ)": -112.9, "ωB97M-V in C-PCM": -149.5}, "energy_without_thermal_terms_by_ωB97M-V_kJ_per_mol": -190.1, "centre": "Zr6", "centre's_charge": 1.84, "centre's_neighbours": [{"atoms": "Zr6–O5", "group": "OH(Zr), which leaves", "length_ang": 4.205, "bond_order": 0, "charge": -0.82, "hydrogen_bonds_accepted": 1}, {"atoms": "Zr6–O7", "group": "OH", "length_ang": 1.971, "bond_order": 0.93, "charge": -0.83, "hydrogen_bonds_accepted": 0}, {"atoms": "Zr6–F8", "group": "F", "length_ang": 1.985, "bond_order": 0.69, "charge": -0.57, "hydrogen_bonds_accepted": 0}, {"atoms": "Zr6–F9", "group": "F", "length_ang": 1.97, "bond_order": 0.73, "charge": -0.56, "hydrogen_bonds_accepted": 0}, {"atoms": "Zr6–O10", "group": "O(P)", "length_ang": 2.155, "bond_order": 0.52, "charge": -0.99, "hydrogen_bonds_accepted": 0}, {"atoms": "Zr6–O14", "group": "O(P)", "length_ang": 2.473, "bond_order": 0.26, "charge": -1.01, "hydrogen_bonds_accepted": 1}, {"atoms": "Zr6–O15", "group": "OH₂", "length_ang": 2.274, "bond_order": 0.34, "charge": -0.73, "hydrogen_bonds_accepted": 0}]}], "barrier": {"at_25_C_kJ_per_mol": {"ωB97M-V": 48.8, "PBE0-D3(BJ)": 52.6, "r²SCAN-D4": 50.4, "LC-ωPBE-D3(BJ)": 49.2, "ωB97M-V in C-PCM": 57.0}, "range_over_the_methods_kJ_per_mol": 8.2, "that_range_as_percent_of_ωB97M-V's_barrier": 17, "by_ωB97M-V_it_runs": "from intermediate 1 to saddle 4", "its_parts_by_ωB97M-V_kJ_per_mol": {"energy_in_a_vacuum": 97.7, "the_continuum": -48.8, "zero_point_energy": -3.7, "thermal_enthalpy": -2.7, "minus_T_times_entropy": 6.3}, "the_same_rise_by_the_structures'_B3LYP-D4_kJ_per_mol": 72.7}, "rates": [{"celsius": 25, "barrier_by_ωB97M-V_kJ_per_mol": 48.8, "log10_of_the_rate_per_second_with_1_mol_per_L_of_etchant": {"ωB97M-V": 4.2, "PBE0-D3(BJ)": 3.6, "r²SCAN-D4": 4.0, "LC-ωPBE-D3(BJ)": 4.2, "ωB97M-V in C-PCM": 2.8}}, {"celsius": 80, "barrier_by_ωB97M-V_kJ_per_mol": 49.8, "log10_of_the_rate_per_second_with_1_mol_per_L_of_etchant": {"ωB97M-V": 5.5, "PBE0-D3(BJ)": 4.9, "r²SCAN-D4": 5.3, "LC-ωPBE-D3(BJ)": 5.4, "ωB97M-V in C-PCM": 4.1}}, {"celsius": 160, "barrier_by_ωB97M-V_kJ_per_mol": 51.3, "log10_of_the_rate_per_second_with_1_mol_per_L_of_etchant": {"ωB97M-V": 6.8, "PBE0-D3(BJ)": 6.3, "r²SCAN-D4": 6.6, "LC-ωPBE-D3(BJ)": 6.7, "ωB97M-V in C-PCM": 5.4}}], "another_path": {"mechanism": "binding first: the metal takes a new group, beside its waters or in place of one, and the bond breaks afterwards", "points": ["the reactants' complex", "saddle 1", "intermediate 1", "saddle 2", "intermediate 2", {"point": "saddle 5", "what": "Between the two ends of its descents, Zr6–O5 breaks.", "unstable_mode_per_cm": "87i", "that_mode_mostly_changes": ["O5–Zr6"], "free_energy_at_25_C_kJ_per_mol": {"ωB97M-V": -90.2, "PBE0-D3(BJ)": -69.2, "r²SCAN-D4": -86.8, "LC-ωPBE-D3(BJ)": -89.5, "ωB97M-V in C-PCM": -102.8}, "energy_without_thermal_terms_by_ωB97M-V_kJ_per_mol": -170.1, "centre": "Zr6", "centre's_charge": 1.87, "centre's_neighbours": [{"atoms": "Zr6–O5", "group": "OH(Zr), which leaves", "length_ang": 3.298, "bond_order": 0.04, "charge": -0.79, "hydrogen_bonds_accepted": 1}, {"atoms": "Zr6–O7", "group": "OH", "length_ang": 1.957, "bond_order": 0.99, "charge": -0.8, "hydrogen_bonds_accepted": 0, "angle_from_the_leaving_atom": 168}, {"atoms": "Zr6–F8", "group": "F", "length_ang": 2.029, "bond_order": 0.58, "charge": -0.58, "hydrogen_bonds_accepted": 1, "angle_from_the_leaving_atom": 94}, {"atoms": "Zr6–F9", "group": "F", "length_ang": 1.987, "bond_order": 0.67, "charge": -0.58, "hydrogen_bonds_accepted": 0, "angle_from_the_leaving_atom": 68}, {"atoms": "Zr6–O14", "group": "O(P)", "length_ang": 2.009, "bond_order": 0.75, "charge": -0.93, "hydrogen_bonds_accepted": 0, "angle_from_the_leaving_atom": 75}, {"atoms": "Zr6–O17", "group": "OH₂", "length_ang": 2.225, "bond_order": 0.39, "charge": -0.72, "hydrogen_bonds_accepted": 0, "angle_from_the_leaving_atom": 69}]}, "the products' complex"], "barrier_at_25_C_kJ_per_mol": {"ωB97M-V": 59.1, "PBE0-D3(BJ)": 53.8, "r²SCAN-D4": 54.6, "LC-ωPBE-D3(BJ)": 56.7, "ωB97M-V in C-PCM": 93.8}}, "a_third_path": {"mechanism": "binding first: the metal takes a new group, beside its waters or in place of one, and the bond breaks afterwards", "points": ["the reactants' complex", "saddle 1", "intermediate 1", "saddle 2", "intermediate 2", {"point": "saddle 6", "what": "Between the two ends of its descents, H22 moves from O12 to O5.", "unstable_mode_per_cm": "783i", "that_mode_mostly_changes": ["O5–H22", "O12–H22"], "free_energy_at_25_C_kJ_per_mol": {"ωB97M-V": -110.0, "PBE0-D3(BJ)": -86.5, "r²SCAN-D4": -109.5, "LC-ωPBE-D3(BJ)": -109.0, "ωB97M-V in C-PCM": -143.9}, "energy_without_thermal_terms_by_ωB97M-V_kJ_per_mol": -185.9, "note": "By ωB97M-V, with the thermal terms, it lies under a neighbouring minimum, and so is no barrier from that side.", "centre": "Zr6", "centre's_charge": 1.81, "centre's_neighbours": [{"atoms": "Zr6–O5", "group": "OH(Zr), which leaves", "length_ang": 2.353, "bond_order": 0.28, "charge": -0.76, "hydrogen_bonds_accepted": 1}, {"atoms": "Zr6–O7", "group": "OH", "length_ang": 1.968, "bond_order": 0.94, "charge": -0.82, "hydrogen_bonds_accepted": 0, "angle_from_the_leaving_atom": 86}, {"atoms": "Zr6–F8", "group": "F", "length_ang": 2.051, "bond_order": 0.53, "charge": -0.59, "hydrogen_bonds_accepted": 1, "angle_from_the_leaving_atom": 91}, {"atoms": "Zr6–F9", "group": "F", "length_ang": 1.977, "bond_order": 0.72, "charge": -0.56, "hydrogen_bonds_accepted": 0, "angle_from_the_leaving_atom": 178}, {"atoms": "Zr6–O14", "group": "O(P)", "length_ang": 2.076, "bond_order": 0.63, "charge": -0.94, "hydrogen_bonds_accepted": 0, "angle_from_the_leaving_atom": 80}, {"atoms": "Zr6–O15", "group": "OH₂", "length_ang": 2.229, "bond_order": 0.39, "charge": -0.72, "hydrogen_bonds_accepted": 0, "angle_from_the_leaving_atom": 79}], "other_changing_bonds": [{"atoms": "O5–H22", "length_ang": 1.214, "bond_order": 0.4}, {"atoms": "O12–H22", "length_ang": 1.209, "bond_order": 0.42}]}, {"point": "intermediate 4", "what": "an intermediate with the bond whole, and a new group other than water on the metal", "molecules": "Zr₂H₁₃PO₁₂F₂", "free_energy_at_25_C_kJ_per_mol": {"ωB97M-V": -106.2, "PBE0-D3(BJ)": -83.1, "r²SCAN-D4": -103.9, "LC-ωPBE-D3(BJ)": -104.1, "ωB97M-V in C-PCM": -133.3}, "energy_without_thermal_terms_by_ωB97M-V_kJ_per_mol": -191.1, "centre": "Zr6", "centre's_charge": 1.82, "centre's_neighbours": [{"atoms": "Zr6–O5", "group": "OH₂(Zr), which leaves", "length_ang": 2.44, "bond_order": 0.22, "charge": -0.69, "hydrogen_bonds_accepted": 0}, {"atoms": "Zr6–O7", "group": "OH", "length_ang": 1.97, "bond_order": 0.93, "charge": -0.83, "hydrogen_bonds_accepted": 0, "angle_from_the_leaving_atom": 84}, {"atoms": "Zr6–F8", "group": "F", "length_ang": 2.049, "bond_order": 0.53, "charge": -0.59, "hydrogen_bonds_accepted": 1, "angle_from_the_leaving_atom": 91}, {"atoms": "Zr6–F9", "group": "F", "length_ang": 1.969, "bond_order": 0.74, "charge": -0.55, "hydrogen_bonds_accepted": 0, "angle_from_the_leaving_atom": 178}, {"atoms": "Zr6–O14", "group": "O(P)", "length_ang": 2.049, "bond_order": 0.68, "charge": -0.94, "hydrogen_bonds_accepted": 0, "angle_from_the_leaving_atom": 78}, {"atoms": "Zr6–O15", "group": "OH₂", "length_ang": 2.228, "bond_order": 0.39, "charge": -0.72, "hydrogen_bonds_accepted": 0, "angle_from_the_leaving_atom": 76}]}, {"point": "saddle 7", "what": "Between the two ends of its descents, Zr6–O5 breaks.", "unstable_mode_per_cm": "122i", "that_mode_mostly_changes": ["O5–Zr6"], "free_energy_at_25_C_kJ_per_mol": {"ωB97M-V": -88.6, "PBE0-D3(BJ)": -68.6, "r²SCAN-D4": -86.3, "LC-ωPBE-D3(BJ)": -88.5, "ωB97M-V in C-PCM": -112.2}, "energy_without_thermal_terms_by_ωB97M-V_kJ_per_mol": -168.1, "centre": "Zr6", "centre's_charge": 1.88, "centre's_neighbours": [{"atoms": "Zr6–O5", "group": "OH₂(Zr), which leaves", "length_ang": 3.27, "bond_order": 0.04, "charge": -0.71, "hydrogen_bonds_accepted": 0}, {"atoms": "Zr6–O7", "group": "OH", "length_ang": 1.97, "bond_order": 0.92, "charge": -0.83, "hydrogen_bonds_accepted": 0, "angle_from_the_leaving_atom": 74}, {"atoms": "Zr6–F8", "group": "F", "length_ang": 2.04, "bond_order": 0.55, "charge": -0.59, "hydrogen_bonds_accepted": 1, "angle_from_the_leaving_atom": 91}, {"atoms": "Zr6–F9", "group": "F", "length_ang": 1.951, "bond_order": 0.78, "charge": -0.53, "hydrogen_bonds_accepted": 0, "angle_from_the_leaving_atom": 173}, {"atoms": "Zr6–O14", "group": "O(P)", "length_ang": 2.024, "bond_order": 0.72, "charge": -0.93, "hydrogen_bonds_accepted": 0, "angle_from_the_leaving_atom": 73}, {"atoms": "Zr6–O15", "group": "OH₂", "length_ang": 2.205, "bond_order": 0.42, "charge": -0.71, "hydrogen_bonds_accepted": 0, "angle_from_the_leaving_atom": 65}]}, "the products' complex"], "barrier_at_25_C_kJ_per_mol": {"ωB97M-V": 60.7, "PBE0-D3(BJ)": 54.4, "r²SCAN-D4": 55.1, "LC-ωPBE-D3(BJ)": 57.7, "ωB97M-V in C-PCM": 84.4}}, "other_minima": [{"point": "intermediate 5", "what": "an intermediate with the bond whole, and a new group other than water on the metal", "molecules": "Zr₂H₁₁PO₁₁F₂ + H₂O", "free_energy_at_25_C_kJ_per_mol": {"ωB97M-V": -146.9, "PBE0-D3(BJ)": -122.7, "r²SCAN-D4": -138.1, "LC-ωPBE-D3(BJ)": -143.8, "ωB97M-V in C-PCM": -181.6}, "energy_without_thermal_terms_by_ωB97M-V_kJ_per_mol": -224.7, "centre": "Zr6", "centre's_charge": 1.8, "centre's_neighbours": [{"atoms": "Zr6–O5", "group": "O(Zr), which leaves", "length_ang": 1.963, "bond_order": 0.93, "charge": -0.78, "hydrogen_bonds_accepted": 0}, {"atoms": "Zr6–O1", "group": "OH₂", "length_ang": 2.362, "bond_order": 0.26, "charge": -0.71, "hydrogen_bonds_accepted": 0, "angle_from_the_leaving_atom": 175}, {"atoms": "Zr6–F8", "group": "F", "length_ang": 2.015, "bond_order": 0.61, "charge": -0.57, "hydrogen_bonds_accepted": 1, "angle_from_the_leaving_atom": 96}, {"atoms": "Zr6–F9", "group": "F", "length_ang": 1.981, "bond_order": 0.7, "charge": -0.57, "hydrogen_bonds_accepted": 0, "angle_from_the_leaving_atom": 100}, {"atoms": "Zr6–O10", "group": "O(P)", "length_ang": 2.229, "bond_order": 0.41, "charge": -1.0, "hydrogen_bonds_accepted": 1, "angle_from_the_leaving_atom": 95}, {"atoms": "Zr6–O14", "group": "O(P)", "length_ang": 2.151, "bond_order": 0.53, "charge": -1.0, "hydrogen_bonds_accepted": 0, "angle_from_the_leaving_atom": 99}]}], "ways_into_side_wells": [{"from": "intermediate 1", "to": "intermediate 5", "point": "saddle 8", "what": "Between the two ends of its descents, Zr6–O14 forms.", "unstable_mode_per_cm": "104i", "that_mode_mostly_changes": ["Zr6–O14"], "free_energy_at_25_C_kJ_per_mol": {"ωB97M-V": -129.0, "PBE0-D3(BJ)": -98.3, "r²SCAN-D4": -119.1, "LC-ωPBE-D3(BJ)": -123.8, "ωB97M-V in C-PCM": -176.0}, "energy_without_thermal_terms_by_ωB97M-V_kJ_per_mol": -205.1, "centre": "Zr6", "centre's_charge": 1.78, "centre's_neighbours": [{"atoms": "Zr6–O5", "group": "O(Zr), which leaves", "length_ang": 1.952, "bond_order": 0.95, "charge": -0.79, "hydrogen_bonds_accepted": 0}, {"atoms": "Zr6–O7", "group": "OH₂", "length_ang": 2.345, "bond_order": 0.28, "charge": -0.71, "hydrogen_bonds_accepted": 0, "angle_from_the_leaving_atom": 88}, {"atoms": "Zr6–F8", "group": "F", "length_ang": 1.997, "bond_order": 0.67, "charge": -0.58, "hydrogen_bonds_accepted": 0, "angle_from_the_leaving_atom": 97}, {"atoms": "Zr6–F9", "group": "F", "length_ang": 1.984, "bond_order": 0.69, "charge": -0.57, "hydrogen_bonds_accepted": 0, "angle_from_the_leaving_atom": 103}, {"atoms": "Zr6–O10", "group": "O(P)", "length_ang": 2.124, "bond_order": 0.53, "charge": -0.99, "hydrogen_bonds_accepted": 0, "angle_from_the_leaving_atom": 105}, {"atoms": "Zr6–O14", "group": "O(P)", "length_ang": 2.849, "bond_order": 0.12, "charge": -1.04, "hydrogen_bonds_accepted": 1, "angle_from_the_leaving_atom": 78}, {"atoms": "Zr6–O15", "group": "OH₂", "length_ang": 2.373, "bond_order": 0.25, "charge": -0.71, "hydrogen_bonds_accepted": 0, "angle_from_the_leaving_atom": 171}]}], "net_reaction": {"about": "That bond's reaction with the neutral reagent, between separate molecules in the continuum with no explicit water, each at 1 mol/L but for water, which is pure. Against eight measured equilibria, ωB97M-V's net reactions are 28 kJ/mol (109%) too favourable for the four in which HF replaces a borate's OH, and 6 (47%) off on average for the rest.", "smiles": "O=P(O)(O)O + [OH][Zr]([OH])([OH])[O][Zr]([OH])([F])[F] >> O=P(O)(O)[O][Zr]([OH])([F])[F] + [OH][Zr]([OH])([OH])[OH]", "free_energy_at_25_C_kJ_per_mol": {"ωB97M-V": -12.7, "PBE0-D3(BJ)": -9.7, "r²SCAN-D4": -6.8, "LC-ωPBE-D3(BJ)": -16.2, "CCSD(T)": -6.4, "ωB97M-V in C-PCM": -8.1}, "energy_without_thermal_terms_by_ωB97M-V_kJ_per_mol": 4.5}, "other_saddles_or_held_points": {"about": "These are the structures' own B3LYP-D4 energies, with no thermal terms, above the reactants' complex. None is on the paths above.", "list": [{"between": ["intermediate 1", "an intermediate with the bond whole, and a new group other than water on the metal"], "is_a_saddle": true, "energy_kJ_per_mol": -7.9, "changing_bonds_ang": ["Zr–O 3.03"]}, {"between": ["intermediate 5", "intermediate 3"], "is_a_saddle": true, "energy_kJ_per_mol": 17.5, "changing_bonds_ang": ["O–H 1.41", "O–H 1.07", "O–H 1.08", "O–H 1.42"]}, {"between": ["an intermediate with the bond whole, and a new group other than water on the metal", "an intermediate with the bond whole, and a new group other than water on the metal"], "is_a_saddle": true, "energy_kJ_per_mol": 28.8, "changing_bonds_ang": ["Zr–O 3.05"]}, {"between": ["the reactants' complex", "intermediate 2"], "is_a_saddle": true, "energy_kJ_per_mol": 36.9, "changing_bonds_ang": ["Zr–O 3.29"]}, {"between": ["the reactants' complex", "an intermediate with the bond whole, and a new group other than water on the metal"], "is_a_saddle": false, "energy_kJ_per_mol": 38.9, "changing_bonds_ang": ["Zr–O 3.79"]}]}, "starts_in_the_search": 9838, "series": ["M(OH)F₂–OM(OH)₃, in which what changes is the element M", "Zr(OH)F₂–OZr(OH)₃ with each etchant"], "structures_ang": {"the separate cluster": ["O 0.223 2.885 -0.393", "Zr -0.241 1.010 -0.826", "O 1.394 -0.092 -1.196", "O -1.429 1.074 -2.418", "O -1.069 0.024 0.686", "Zr -0.503 -1.478 1.780", "O 1.194 -1.950 0.912", "F -1.767 -2.981 1.608", "F -0.160 -0.904 3.635", "H 0.489 3.248 0.464", "H 2.247 0.237 -1.514", "H -1.834 0.324 -2.876", "H 1.455 -1.398 0.137"], "the reactants' complex": ["O -0.113 1.066 -1.559", "Zr 1.615 -0.373 -1.392", "O 1.108 -0.875 -3.260", "O 1.799 0.756 0.562", "O 0.666 -1.779 -0.361", "Zr -0.982 -2.598 0.247", "O 2.657 1.617 -2.080", "F -1.593 -3.439 -1.446", "F -0.841 -4.339 1.193", "O -1.244 2.342 0.383", "P -1.431 1.650 1.703", "O -2.746 0.774 1.747", "O -1.739 2.804 2.768", "O -0.251 0.810 2.168", "O -0.564 -1.763 2.307", "O -2.589 -1.333 0.311", "O 3.482 -1.055 -1.357", "H -0.552 1.561 -0.792", "H 0.290 -0.699 -3.744", "H 2.192 1.642 0.542", "H 3.461 1.546 -2.620", "H -3.208 -1.289 -0.433", "H 1.016 0.796 1.199", "H -2.699 -0.078 1.173", "H -0.452 -0.758 2.328", "H -1.141 -2.005 3.048", "H -0.781 0.927 -2.246", "H -1.813 2.495 3.687", "H 4.352 -0.692 -1.569", "H 2.101 2.289 -2.507"], "saddle 1": ["O -2.496 1.621 -0.807", "Zr -1.534 -0.165 -0.899", "O -1.859 0.088 -3.198", "O -3.058 -1.426 -0.726", "O -0.811 -0.057 0.934", "Zr -0.047 1.195 2.225", "O 1.190 -0.075 3.227", "F -1.178 1.475 3.821", "F 1.281 2.589 1.764", "O 2.255 0.141 0.191", "P 2.631 -1.317 0.291", "O 2.027 -2.257 -0.716", "O 4.222 -1.494 0.099", "O 2.357 -1.832 1.765", "O -1.516 2.742 1.343", "O 0.438 0.760 -1.502", "O -0.370 -1.967 -1.611", "H -2.974 2.121 -1.482", "H -1.750 0.971 -3.588", "H -3.215 -2.370 -0.862", "H 1.920 -1.141 2.378", "H 1.569 0.054 4.108", "H -1.399 -0.527 -3.793", "H 4.751 -0.936 0.694", "H 0.766 0.631 -2.404", "H -1.977 2.417 0.506", "H 1.202 0.538 -0.864", "H -2.197 3.132 1.912", "H 0.580 -2.082 -1.263", "H -0.806 -2.830 -1.545"], "intermediate 1": ["O 1.097 2.049 0.885", "Zr 0.790 0.112 2.026", "O 0.165 1.760 3.588", "O 2.729 0.299 2.490", "O 0.878 -1.119 0.477", "Zr 0.684 -1.803 -1.340", "O 0.158 -2.541 -3.524", "F 2.583 -1.805 -1.913", "F 0.523 -3.759 -0.975", "O -1.976 0.730 -1.115", "P -0.796 1.222 -1.952", "O -1.337 1.695 -3.393", "O -0.069 2.416 -1.394", "O 0.159 0.023 -2.218", "O -1.606 -1.874 -1.098", "O -1.344 0.604 1.425", "O 0.248 -1.129 3.483", "H 2.014 2.350 0.789", "H 0.452 2.670 3.409", "H 3.401 0.860 2.080", "H -0.292 -1.913 -4.112", "H -0.281 -3.397 -3.659", "H 0.366 1.591 4.523", "H 0.637 2.205 -0.008", "H -1.785 1.328 1.895", "H -1.938 -0.927 -1.063", "H -1.614 0.676 0.456", "H -1.953 -2.326 -0.313", "H -0.026 -1.019 4.403", "H -1.867 1.022 -3.853"], "saddle 2": ["O 0.345 -1.908 0.278", "Zr 0.855 -0.517 -1.174", "O 0.669 -0.464 2.438", "O 0.852 1.147 -2.782", "O -0.297 0.891 -0.145", "Zr -0.227 1.546 1.815", "O -1.181 -1.022 -2.216", "F 0.238 1.998 3.712", "F -0.910 3.366 1.461", "O -2.020 0.541 2.044", "P -2.879 -0.340 1.080", "O -2.228 -1.795 1.086", "O -2.632 0.268 -0.344", "O -4.310 -0.451 1.458", "O 1.895 2.016 1.298", "O 1.589 -1.667 -2.609", "O 2.587 0.206 -0.386", "H 2.536 2.157 2.013", "H -1.277 -1.844 0.769", "H 0.261 1.906 -2.647", "H -1.947 -0.749 -1.659", "H 0.781 0.907 -3.720", "H 0.627 -1.140 1.696", "H -1.527 0.661 -0.337", "H -1.319 -1.953 -2.450", "H 0.642 -2.828 0.221", "H 1.537 -2.002 -3.512", "H 2.300 1.347 0.644", "H 3.459 0.190 -0.806", "H 1.578 -0.469 2.776"], "intermediate 2": ["O 0.206 -2.190 0.967", "Zr -0.819 -0.336 1.783", "O 0.273 -1.140 3.624", "O -1.202 1.262 2.855", "O -1.313 0.321 -0.150", "Zr -0.526 1.884 -1.524", "O 0.296 2.749 0.103", "F 0.010 3.203 -2.916", "F -2.401 2.565 -1.578", "O 1.164 0.729 -1.885", "P 1.575 -0.769 -2.003", "O 0.495 -1.551 -2.707", "O 2.854 -0.804 -2.986", "O 2.013 -1.279 -0.638", "O -1.300 0.356 -3.072", "O -2.420 -1.440 2.037", "O 1.247 0.496 1.286", "H 0.918 -1.973 0.280", "H 0.893 -1.881 3.517", "H -0.769 1.945 3.382", "H -0.201 3.192 0.806", "H -0.381 -2.857 0.578", "H 0.691 -0.513 4.236", "H 3.660 -0.426 -2.595", "H -2.008 -0.215 -0.564", "H -0.734 -0.475 -3.033", "H -2.792 -2.291 1.770", "H -2.229 0.079 -3.052", "H 1.092 1.397 0.894", "H 1.704 -0.037 0.584"], "saddle 3": ["O -1.640 0.877 -2.833", "Zr -0.802 1.451 -1.140", "O -0.171 1.816 0.992", "O -1.447 3.316 -1.114", "O 0.406 -0.334 -0.949", "Zr 2.181 -1.005 0.027", "O 2.816 0.914 -0.217", "F 3.000 -2.055 -1.397", "F 3.471 -1.207 1.529", "O 0.407 -0.242 2.383", "P -0.158 -1.605 2.021", "O -0.247 -2.535 3.327", "O -1.553 -1.621 1.439", "O 0.879 -2.273 1.062", "O -1.359 -2.407 -1.237", "O -2.390 0.376 -0.012", "O 1.197 2.187 -1.744", "H -1.876 0.017 -3.208", "H -0.703 2.431 1.519", "H -1.249 4.171 -0.709", "H 3.167 1.459 0.503", "H -0.188 -1.106 -1.158", "H 0.042 1.013 1.580", "H -3.118 0.014 -0.543", "H -0.926 -3.267 -1.350", "H 0.586 -2.598 3.825", "H -2.080 -0.372 0.601", "H -1.518 -2.328 -0.269", "H 1.337 3.147 -1.754", "H 1.934 1.767 -1.172"], "intermediate 3": ["O -1.925 0.518 -3.510", "Zr -1.285 1.225 -1.814", "O -0.890 1.819 0.337", "O -2.116 3.025 -1.935", "O 0.115 -0.413 -1.486", "Zr 1.706 -0.847 -0.095", "O 2.339 1.043 -0.498", "F 2.540 -2.092 -1.388", "F 3.098 -1.242 1.315", "O 0.340 -0.120 1.517", "P -0.479 -1.448 1.668", "O -0.326 -1.984 3.147", "O -1.942 -1.307 1.376", "O 0.329 -2.356 0.700", "O 2.234 -2.170 3.741", "O -2.770 0.009 -0.711", "O 0.699 2.152 -2.186", "H -2.275 -0.159 -4.101", "H -1.631 2.173 0.851", "H -1.983 3.843 -1.438", "H 2.696 1.668 0.151", "H -0.251 -1.220 -1.883", "H -0.438 1.119 0.900", "H -3.323 -0.594 -1.233", "H 2.538 -3.083 3.866", "H 0.639 -2.099 3.426", "H -2.453 -0.506 0.109", "H 2.648 -1.873 2.901", "H 0.745 3.121 -2.171", "H 1.418 1.799 -1.558"], "saddle 4": ["O 1.468 0.909 -1.690", "Zr -0.402 -0.297 -2.148", "O -0.689 1.577 -3.468", "O -2.229 -0.814 -2.712", "O -0.129 -1.476 -0.500", "Zr 1.285 -0.595 1.950", "O 1.865 1.031 0.863", "F 2.262 -1.843 0.757", "F 2.627 -1.070 3.331", "O -0.261 -1.885 2.664", "P -1.532 -1.037 2.306", "O -2.539 -0.864 3.384", "O -2.225 -1.724 1.047", "O -0.805 0.252 1.795", "O 1.049 0.948 3.672", "O 0.672 -1.277 -3.475", "O -1.184 1.162 -0.603", "H 1.677 0.974 -0.696", "H -0.151 2.367 -3.296", "H -3.123 -0.466 -2.599", "H 1.572 1.919 1.116", "H 2.283 0.634 -2.136", "H -1.591 1.889 -3.645", "H -1.539 -1.770 0.313", "H 0.482 -2.225 -0.552", "H 1.403 0.729 4.549", "H 1.598 -1.360 -3.736", "H 0.171 1.341 3.808", "H -0.947 2.101 -0.654", "H -1.067 0.871 0.356"], "the products' complex": ["O 0.824 2.411 0.442", "Zr 0.847 1.311 -1.559", "O -0.511 3.085 -2.093", "O 0.358 0.093 -3.056", "O 1.925 -0.038 -0.488", "Zr -0.750 -2.880 1.076", "O -2.222 -2.556 -0.193", "F -1.849 -3.343 2.663", "F -0.260 -4.758 0.735", "O 0.704 -1.944 2.361", "P 0.208 -0.474 2.516", "O 1.244 0.579 2.259", "O -0.255 -0.256 4.035", "O -1.032 -0.480 1.597", "O 0.790 -2.367 -0.517", "O 2.247 2.389 -2.446", "O -1.178 0.743 -0.698", "H 0.076 2.999 0.634", "H -1.336 3.234 -1.603", "H -0.281 -0.633 -3.032", "H -2.722 -1.775 -0.470", "H 0.931 1.796 1.230", "H -0.120 3.958 -2.258", "H -0.935 -0.882 4.338", "H 2.045 0.098 0.472", "H 0.555 -2.560 -1.439", "H 2.326 3.227 -2.920", "H 1.253 -1.461 -0.521", "H -1.743 0.198 -1.266", "H -1.138 0.285 0.201"], "saddle 5": ["O -1.147 -1.227 0.487", "Zr -1.344 0.413 -1.036", "O -2.332 1.216 0.850", "O -0.302 -0.711 -2.369", "O 0.316 1.433 -0.508", "Zr 2.501 -0.854 0.426", "O 4.070 -1.906 0.935", "F 1.207 -2.400 0.196", "F 3.368 0.881 -0.002", "O -0.793 0.161 2.675", "P 0.612 0.745 2.843", "O 0.696 2.107 2.003", "O 1.035 1.036 4.246", "O 1.629 -0.223 2.123", "O -2.348 1.704 -2.127", "O -3.216 -0.897 -1.363", "O 2.193 -0.884 -1.777", "H -0.368 -1.808 0.317", "H -2.501 2.171 0.886", "H -0.661 -1.265 -3.077", "H 4.914 -1.573 1.278", "H 0.551 1.940 1.022", "H -1.816 0.965 1.678", "H 1.074 1.628 -1.077", "H -3.212 -1.839 -1.127", "H -3.263 1.907 -2.363", "H -3.752 -0.809 -2.168", "H -0.993 -0.842 1.406", "H 2.668 -0.213 -2.294", "H 1.217 -0.857 -2.084"], "saddle 6": ["O -3.524 -1.590 -0.462", "Zr -1.889 -0.499 -0.664", "O -2.409 0.731 1.233", "O -0.944 -1.591 -2.107", "O 0.131 0.665 -0.535", "Zr 2.280 -0.294 -0.510", "O 2.868 1.338 -1.438", "F 1.479 -2.123 -0.041", "F 4.087 -1.090 -0.408", "O 0.300 -0.316 3.124", "P 1.025 0.803 2.448", "O 0.093 1.737 1.623", "O 1.725 1.676 3.582", "O 2.129 0.326 1.465", "O 1.528 -1.022 -2.478", "O -2.595 1.010 -1.731", "O -0.853 -1.609 1.003", "H -3.739 -2.387 0.042", "H -1.633 1.225 1.593", "H -1.224 -2.484 -2.356", "H 2.852 1.928 -2.201", "H 0.094 1.307 0.494", "H -3.123 1.378 1.123", "H 2.233 2.440 3.257", "H 0.132 1.313 -1.260", "H 0.542 -1.299 -2.420", "H -2.585 1.973 -1.655", "H 1.606 -0.407 -3.224", "H -0.002 -1.980 0.655", "H -0.585 -1.157 1.847"], "intermediate 4": ["O -3.638 -1.599 -0.442", "Zr -1.993 -0.535 -0.615", "O -2.329 0.752 1.247", "O -0.974 -1.602 -2.029", "O 0.113 0.741 -0.603", "Zr 2.327 -0.278 -0.501", "O 2.906 1.348 -1.451", "F 1.512 -2.101 -0.043", "F 4.132 -1.057 -0.380", "O 0.302 -0.390 3.059", "P 0.980 0.805 2.452", "O 0.041 1.787 1.753", "O 1.747 1.549 3.647", "O 2.083 0.390 1.421", "O 1.484 -0.972 -2.443", "O -2.651 0.975 -1.706", "O -0.842 -1.606 0.972", "H -3.812 -2.444 -0.003", "H -1.503 1.221 1.570", "H -1.153 -2.543 -2.174", "H 2.886 1.906 -2.237", "H 0.075 1.334 0.223", "H -3.018 1.429 1.153", "H 2.180 2.381 3.388", "H 0.100 1.337 -1.372", "H 0.506 -1.264 -2.357", "H -2.449 1.918 -1.767", "H 1.531 -0.347 -3.184", "H -0.001 -1.973 0.598", "H -0.545 -1.163 1.822"], "saddle 7": ["O -3.555 -1.643 -0.364", "Zr -2.056 -0.407 -0.671", "O -2.334 0.796 1.254", "O -0.965 -1.395 -2.097", "O -0.280 1.020 -0.725", "Zr 2.568 -0.544 -0.360", "O 3.004 1.190 -1.188", "F 1.587 -2.299 -0.023", "F 4.365 -1.289 -0.215", "O -0.164 0.270 2.702", "P 1.026 1.076 2.221", "O 0.689 2.265 1.355", "O 1.789 1.540 3.556", "O 2.040 0.144 1.469", "O 1.540 -0.938 -2.270", "O -3.075 0.924 -1.743", "O -0.800 -1.562 0.851", "H -3.754 -2.442 0.140", "H -3.173 0.678 1.727", "H -1.230 -2.270 -2.415", "H 2.734 1.806 -1.880", "H 0.068 1.610 0.016", "H -1.595 0.701 1.924", "H 2.568 2.098 3.395", "H 0.154 1.275 -1.552", "H 1.646 -0.259 -2.955", "H -2.842 1.807 -2.058", "H 0.533 -1.165 -2.229", "H 0.026 -1.967 0.499", "H -0.514 -1.021 1.635"], "intermediate 5": ["O 1.515 2.738 -2.995", "Zr 0.234 -1.258 1.284", "O 0.256 0.276 2.624", "O 1.396 -2.591 2.161", "O 1.399 -0.451 -0.081", "Zr 1.507 1.046 -1.346", "O -1.577 -2.047 2.552", "F 0.490 0.134 -2.828", "F 3.443 1.022 -1.761", "O -0.433 1.949 -0.721", "P 0.181 3.012 0.261", "O -0.190 4.427 -0.013", "O -0.255 2.657 1.740", "O 1.694 2.650 0.074", "O -0.832 -2.217 -2.575", "O -1.529 -0.241 0.240", "O -0.552 -2.907 -0.060", "H 2.020 3.542 -2.792", "H -0.041 1.719 2.075", "H 1.325 -3.351 2.753", "H -2.183 -2.681 2.135", "H -2.138 -1.390 2.996", "H 0.114 0.203 3.579", "H 0.657 3.045 -3.331", "H -2.348 -0.113 0.742", "H -1.758 -2.061 -2.815", "H -1.257 0.650 -0.127", "H -0.384 -1.351 -2.697", "H -0.686 -2.665 -1.031", "H -0.068 -3.747 -0.040"], "saddle 8": ["O -3.038 0.898 0.888", "Zr -1.516 -0.266 1.476", "O -2.869 -2.147 1.859", "O -1.689 -0.038 3.448", "O 0.040 0.891 1.098", "Zr 1.491 1.547 -0.032", "O -0.133 2.541 -1.402", "F 1.427 3.450 0.570", "F 3.091 1.245 1.102", "O 1.385 0.350 -1.784", "P 1.545 -1.174 -1.499", "O 0.335 -1.975 -1.903", "O 2.738 -1.711 -2.436", "O 1.954 -1.265 -0.032", "O 2.991 2.581 -1.552", "O -1.771 -1.193 -0.588", "O 0.021 -1.923 1.535", "H -3.383 1.061 0.000", "H -3.499 -2.115 2.598", "H -2.274 -0.425 4.112", "H -0.736 3.175 -0.982", "H -0.693 1.919 -1.894", "H -3.351 -2.521 1.104", "H 3.597 -1.295 -2.252", "H -0.971 -1.521 -1.116", "H 3.653 3.214 -1.231", "H -2.357 -0.736 -1.210", "H 3.450 2.005 -2.184", "H 0.819 -1.734 0.933", "H -0.255 -2.838 1.374"]}, "run_times": ["search by a learned potential (OrbMol-v2) plus a model of solvation (30 atoms): 742 s on 32 vCPUs (AMD EPYC).", "convergence of saddles, with the descents to their ends, by B3LYP-D4 in C-PCM water, in PySCF, 21 runs (30 atoms): 916 to 2,274 s each on 16 vCPUs (AMD EPYC, Intel Xeon).", "relaxation of the lowest candidates by B3LYP-D4 in C-PCM water, in PySCF, 14 runs (30 atoms): 85 to 1,556 s each on 16 vCPUs (AMD EPYC, Intel Xeon).", "search by a learned potential (OrbMol-v2) plus a model of solvation, 6 runs (12 to 30 atoms): 117 to 3,789 s each on 16 vCPUs (AMD EPYC, Intel Xeon).", "vibrations by B3LYP-D4 in C-PCM water, in PySCF, 22 runs (30 atoms): 1,113 to 2,976 s each on 32 vCPUs (AMD EPYC, Intel Xeon).", "def2-TZVPD single points in PySCF, in four functionals in SMD water, and in ωB97M-V also in C-PCM and a vacuum, 28 runs (30 atoms): 1,115 to 2,404 s each on 8 vCPUs (AMD EPYC, Intel Xeon).", "relaxation of the lowest candidates by B3LYP-D4 in C-PCM water, in PySCF, 2 runs (12 to 13 atoms): 307 to 610 s each on 8 vCPUs (AMD EPYC).", "vibrations by B3LYP-D4 in C-PCM water, in PySCF, 4 runs (12 to 17 atoms): 120 to 213 s each on 16 vCPUs (AMD EPYC).", "relaxation of the lowest candidates by B3LYP-D4 in C-PCM water, in PySCF, 4 runs (8 to 17 atoms): 66 to 276 s each on 4 vCPUs (AMD EPYC, Intel Xeon).", "def2-TZVPD single points in PySCF, in four functionals in SMD water, and in ωB97M-V also in C-PCM and a vacuum, 6 runs (8 to 17 atoms): 120 to 458 s each on 4 vCPUs (AMD EPYC, Intel Xeon).", "search by a learned potential (OrbMol-v2) plus a model of solvation, 2 runs (8 to 9 atoms): 161 to 228 s each on 4 vCPUs (AMD EPYC).", "vibrations by B3LYP-D4 in C-PCM water, in PySCF, 2 runs (8 to 9 atoms): 79 to 128 s each on 4 vCPUs (AMD EPYC)."]}